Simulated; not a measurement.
{"formula": "CaBr2·6H2O", "space_group": "P321", "property": "point defect", "of": {"defect": "O vacancy", "site_is_one_of": [["O", "3e", 0.3015, 0, 0], ["O", "3f", 0.7952, 0, 0.5]]}, "method": {"name": "HSE06 supercell at one k-point, with the atoms held where r²SCAN+rVV10 left them after a search in PBEsol, and corrected for its size", "program": "VASP 6.6.1, with our DFT code for the band gap and the permittivities, and pydefect 0.10.1 for the correction", "known_error": "Seven anion vacancies' levels were 0.5 eV from measured ones on average."}, "notes": ["Charges from +2 to 0 were calculated, in a supercell of 126 atoms whose images lie 11.2 Å apart. There, at one mean-value k-point, away from Γ, VASP relaxed seven defect structures with PBEsol, and then, with r²SCAN+rVV10, the best at each charge that the defect held. A relaxation stops, often at its first step in the second functional, once it is predicted to gain under 4 meV more in the first or 8 meV in the second, and that gain is counted. One that runs out of steps may have up to 50 meV left. The size correction (after Kumagai and Oba) uses a static permittivity of 5.4 to 9.3 by axis.", "VASP then ran HSE06 on one of the defect's structures and on the perfect cell, with the atoms held. Those are the states that were stable in r²SCAN or might become so, and the hybrid hasn't tested any other charge. The valence-band top is the perfect cell's highest level, moved by r²SCAN's step from its k-point to the true top, and the gap of 5.4 eV is HSE06's by our DFT code.", "The remaining notes are on the crystal's structure and ground state.", "The gap in r²SCAN+rVV10 is typically 20 to 30% too narrow, by our tests."], "caution": "Some of these results are doubtful; see the notes after them.", "structure": {"cell": {"a": 8.053, "c": 3.903}, "sites": [["Ca", "1a", 0, 0, 0], ["O", "3e", 0.3015, 0, 0], ["O", "3f", 0.7952, 0, 0.5], ["H", "6g", 0.0968, 0.4229, 0.0984], ["H", "6g", 0.1097, 0.7759, 0.5286], ["Br", "2d", "1/3", "2/3", 0.4447]], "relaxed_in": "r²SCAN+rVV10", "starting_structure": "a measured one from the Crystallography Open Database"}, "values": {"host_band_gap_eV": 5.37, "stable_charges": [0], "further_charges_may_be_stable": true, "transition_levels": []}, "ground_state": {"method": "r²SCAN+rVV10", "program": "our DFT code", "energy_above_hull_meV_per_atom": 0, "magnetic_order": "none"}, "notes_on_the_results": {"notes": ["The defect is neutral at every Fermi level, with no level found in the gap. No positive state was found to be stable in the gap. No negative state was found to be stable in the gap.", "Counting from the valence-band top, the study from r²SCAN+rVV10's energies, in the same gap, has no level in the gap.", "At a charge of 0, its 2 nearest H (at first 0.98 Å away) move about 0.55 Å inwards.", "It didn't settle on every site, so a lower one may have been missed. No run was made at a negative charge, since the search stops where PBEsol shows no level of the defect's own for more electrons, so such a state isn't ruled out.", "HSE06 often makes so wide a gap too narrow, by a few tenths of an eV or, in the widest, by over 2 eV, so levels may lie further from one edge or both than is given, and one just inside the true gap may be missed.", "The remaining notes are on the crystal's structure and ground state.", "Its volume ends 5% smaller than in the measured structure from which it began. The calculation leaves out thermal and zero-point expansion."]}, "run_times": {"this_property": ["Our DFT code, r²SCAN single point, 2 runs (21 atoms): 8 s (45 k-points) and 10 s (250 k-points) on 4 vCPUs (AMD EPYC).", "Our DFT code, r²SCAN single point with band energies (21 atoms, 45 k-points, bands at 71 k-points): 7 s on 16 vCPUs (AMD EPYC).", "Our DFT code, r²SCAN single point with band energies (21 atoms, 45 k-points, bands at 4 k-points): 9 s on 4 vCPUs (AMD EPYC).", "Our DFT code, HSE06 single point (21 atoms, 36 k-points): 20 s on 16 vCPUs (Intel Xeon).", "Our DFT code, r²SCAN single point with band energies (21 atoms, 128 k-points, bands at 4 k-points): 12 s on 4 vCPUs (AMD EPYC).", "Our DFT code, r²SCAN DFPT Γ-point phonons, permittivity and Born charges with their ground state (21 atoms, 45 k-points, further k-points of its own for the field's response): 29 s on 16 vCPUs (AMD EPYC).", "pydefect, finite-size charge corrections, 3 runs: 2 s each on 4 vCPUs, summing to 6 s.", "Its runs, timed or not, include those on the perfect crystal, and the semilocal search for the defect's structures."]}}